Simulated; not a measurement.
{"formula": "BaAgBe2Cl8", "space_group": "R-3", "property": "magnetic ground state among collinear orders", "method": {"name": "r²SCAN", "program": "dft", "known_error": "On oxides and halides that come out as metals without a U in our tests, it told rightly whether a magnet has a net moment or is an antiferromagnet in 25 of 44, and gave moments to 32 of 38 that have no magnetic order. Its competing phases and elements may have used any of our builds. Put on one zero, their energies agreed within 0.13 meV per atom in nine of ten, but about one magnetic run in fifty ended in another state."}, "notes": ["The moments are spins alone, and a site's is that within a sphere whose radius is about 0.4 of its atom's shortest bond.", "A label such as Cl2 counts that element's sites, in the structure's order.", "Without a U, r²SCAN can turn an insulating oxide or halide with moments into a metal.", "r²SCAN can give a metal moments that are too large, or that the real one lacks, and can choose the wrong order."], "caution": "Some of these results are doubtful; see the notes after them.", "structure": {"cell": {"a": 5.996, "c": 26.089}, "sites": [["Ag", "3a", 0, 0, 0], ["Ba", "3b", 0, 0, 0.5], ["Be", "6c", 0, 0, 0.2507], ["Cl", "6c", 0, 0, 0.1731], ["Cl", "18f", 0.0038, 0.3536, 0.9402]], "relaxed_in": "r²SCAN", "starting_structure": "a calculated one from the Alexandria database"}, "values": {"magnetic_order": "ferromagnetic", "kind_of_order_is_decided_in_this_method": false, "net_moment_μB_per_formula_unit": 1.0, "magnetisation_T": 0.043, "site_moments_μB": {"Ag": 0.35, "Cl2": 0.07}, "spin_polarisation_at_fermi_level_percent": -100, "whole_band_gap_of_the_insulating_spin_eV": 5.18, "list_of_orders": [{"order": "parallel spins", "energy_meV_per_magnetic_atom": 0}, {"order": "spins opposed in none of the Ag–Ag pairs at 6.00 Å and all at 9.36 Å", "energy_meV_per_magnetic_atom": 0.8}, {"order": "spins opposed in 1/3 of the Ag–Ag pairs at 6.00 Å and 1/6 at 9.36 Å", "energy_meV_per_magnetic_atom": 14.9}, {"order": "spins opposed in 2/3 of the Ag–Ag pairs at 6.00 Å and 1/3 at 9.36 Å", "energy_meV_per_magnetic_atom": 28}]}, "ground_state": {"method": "r²SCAN", "program": "dft", "energy_above_hull_meV_per_atom": 53}, "notes_on_the_results": {"notes": ["By their coarse meshes of k-points, the list's energies can be several meV off.", "The polarisation is averaged over about 0.1 eV, and is negative since it favours the minority spin.", "The magnetic order is undecided, since the lowest states are too close to rank with confidence. One of them has opposed spins and no net moment, and the values are for another.", "This is the lowest state found from eight collinear starts. The list's distances and energies, per Ag, are from rougher runs with fewer k-points, on the structure relaxed from parallel spins. With the full k-points, and relaxed only where that promised a gain, the best other state lies 0.5 meV per Ag higher. The list leaves out further states, from +29 up.", "The Ag ions lie on a symmetry axis and, by a rough count from the net moment, may have their d level partly filled. Uniform strains that split it led to no clearly lower state, but no run started from a Jahn–Teller distortion that alternates from ion to ion. So r²SCAN could have missed a gap that needs such a distortion, or an order of the orbitals or charges.", "The ground state's Fermi level lies about 0.2 eV below a gap of about 4.8 eV, with 1 hole between them for every 12 atoms. It is a half-metal, with its gap in the majority spin."]}}